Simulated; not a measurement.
{"formula": "KBr", "space_group": "Fm-3m", "property": "the elastic constants, and the bulk, shear and Young's moduli, in HSE06", "method": {"name": "small strains in HSE06, starting from the crystal as relaxed in HSE06", "program": "dft", "run_in": "HSE06", "as_run": ["The DFT code strained the relaxed crystal in HSE06. Its stresses are corrected for a coarse k-mesh by runs of r²SCAN."], "in_general": "The crystal is relaxed in HSE06, with D3 dispersion if its ground state is in HSE06+D3 or has layers, chains or molecules, and strained slightly along each independent direction, in its magnetic order. Each cell's atoms are relaxed on a coarse k-mesh, and r²SCAN's change of stress on a fine one corrects for that, except in magnetic, correlated or nearly gapless insulators. The moduli are Hill's means at 0 K. The DFT code relaxes the crystal and each strained cell's atoms, and gives the stresses. Our own scripts combine them and fit the constants."}, "notes": ["The DFT code strained the relaxed crystal in HSE06. Its stresses are corrected for a coarse k-mesh by runs of r²SCAN."], "values": {"bulk_modulus_in_HSE06_in_GPa": 14, "shear_modulus_in_HSE06_in_GPa": 8, "Young's_modulus_in_HSE06_in_GPa": 20}, "structure": {"cell": {"a": 6.664}, "sites": [["K", "4a", 0, 0, 0], ["Br", "4b", 0.5, 0.5, 0.5]], "relaxed_in": "HSE06", "starting_structure": "a measured one from the Crystallography Open Database"}, "notes_on_the_results": {"notes": ["Elastic constants in GPa (atoms relaxed under strains of about 1%): C₁₁ = 32.7, C₁₂ = 5.1, C₄₄ = 5.4.", "A polycrystal, by Hill's mean: bulk modulus 14.3 GPa, shear modulus 8.0 GPa, Young's modulus 20.2 GPa, Poisson's ratio 0.27.", "Held at the hybrid's lattice and not its own, and with its atoms relaxed, r²SCAN gives a bulk modulus of 14.1 GPa and a shear modulus of 8.3 GPa."]}, "run_times": {"this_calculation": ["r²SCAN relaxation in a fixed cell for the elastic constants, 3 runs (2 atoms, 6×6×6 k-mesh, 1 step): 3 to 7 s each on 4 vCPUs (Intel Xeon), summing to 14 s.", "HSE06 relaxation in a fixed cell for the elastic constants, 2 runs (2 atoms, 4×4×4 k-mesh, 1 step): 3 to 17 s each on 16 vCPUs (Intel Xeon).", "r²SCAN single point for the elastic constants, 4 runs (2 atoms): from 1 s (4×4×4 k-mesh) to 4 s (6×6×6 k-mesh) on 4 vCPUs (Intel Xeon), summing to 12 s.", "Together these used 7.1 vCPU-minutes."]}}